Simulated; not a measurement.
{"formula": "CdAl4As4Se", "space_group": "R3m", "property": "point defect", "of": {"defect": "In on Cd's site"}, "method": {"name": "HSE06 supercell at one k-point, with the atoms held where r²SCAN left them after a search in PBEsol, and corrected for its size", "program": "VASP 6.6.1, with our DFT code for the band gap and the permittivities, and pydefect 0.10.1 for the correction", "known_error": "Twenty donors' levels were 0.13 eV from measured ones on average, but the eight deeper than 0.1 eV were 0.3 off and the worst 1.2."}, "notes": ["Charges from +1 to −1 were calculated, in a supercell of 70 atoms whose images lie 10.7 Å apart. There, at one mean-value k-point, away from Γ, VASP relaxed twelve defect structures with PBEsol, and then, with r²SCAN, the best at each charge that the defect held. A relaxation stops, often at its first step in the second functional, once it is predicted to gain under 4 meV more in the first or 8 meV in the second, and that gain is counted. One that runs out of steps may have up to 50 meV left. The size correction (after Kumagai and Oba) uses a static permittivity of 10.2 to 10.5 by axis.", "Only the nearest neighbours are listed, so longer bonds may be left out.", "The remaining notes are on the crystal's structure and ground state.", "The gap in r²SCAN is typically 20 to 30% too narrow, by our tests."], "caution": "Some of these results are doubtful; see the notes after them.", "structure": {"cell": {"a": 4.05, "c": 50.354}, "sites": [["Cd", "3a", 0, 0, 0], ["Al", "3a", 0, 0, 0.1964], ["Al", "3a", 0, 0, 0.4], ["Al", "3a", 0, 0, 0.5944], ["Al", "3a", 0, 0, 0.7982], ["As", "3a", 0, 0, 0.0512], ["As", "3a", 0, 0, 0.2455], ["As", "3a", 0, 0, 0.4491], ["As", "3a", 0, 0, 0.8473], ["Se", "3a", 0, 0, 0.642]], "relaxed_in": "r²SCAN", "starting_structure": "a calculated one, made by putting other elements into a structure from the Materials Project or the Crystallography Open Database and relaxing it with the learned potential PET-OMat"}, "values": {"host_band_gap_eV": 2.24, "stable_charges": null, "transition_levels": [{"charges": "+1/-1", "above_valence_band_eV": null, "below_conduction_band_eV": null}]}, "ground_state": {"method": "r²SCAN", "program": "our DFT code", "energy_above_hull_meV_per_atom": 11, "magnetic_order": "none"}, "notes_on_the_results": {"notes": ["VASP then ran HSE06 on four of the defect's structures and on the perfect cell, with the atoms held. Those are the states that were stable in r²SCAN or might become so, and the hybrid hasn't tested any other charge. The valence-band top is the perfect cell's highest level, moved by r²SCAN's step from its k-point to the true top, and the gap of 2.2 eV is HSE06's by our DFT code.", "As the Fermi level rises through the gap, the defect's charge seems to go from +1 to −1. (+1/−1) isn't settled: at a charge of 0, the study in r²SCAN, with self-interaction taken out, traps its electron, and the hybrid binds it less than that study does, and by under 0.6 eV if at all, on a structure from that study. Whatever that state's energy, the charges +1 and −1 cross 2.04 eV above the valence-band top and 0.20 eV below the conduction-band bottom, so the donor level is at least that deep. The charge of −1 may not be stable at all, since the state at a charge of 0 may lie lower.", "Counting from the valence-band top, the study from r²SCAN's energies, in the same gap, has (+1/0) at 1.88 eV; (0/−1) at 2.05 eV. That study's energy at a charge of 0 isn't plain r²SCAN's, whose self-interaction tends to spread a carrier. The trapped electron's energy is taken from its orbital, as calculated in the same structure without that carrier. Not all of that study's levels are settled.", "At a charge of +1, it has 3 Se at 2.60 Å and 1 As at 2.60 Å, where Cd had 1 As at 2.58 Å and 3 Se at 2.65 Å. At a charge of −1, it has 1 As at 2.71 Å, 2 Se at 2.76 Å, 2 Cd at 3.02 to 3.06 Å and 1 Al at 3.30 Å, where Cd had 1 As at 2.58 Å and 3 Se at 2.65 Å (of which 1 Se is now 3.38 Å away), and lies 1.2 Å off the site.", "With self-interaction taken out, the study in r²SCAN traps an electron 0.36 eV from the conduction-band bottom, at a charge of 0. Methods can differ by half an eV or more on such a carrier, even on one structure.", "These further numbers aren't settled. A state at a charge of 0 isn't counted, since a carrier is bound less than in r²SCAN with its self-interaction taken out. If it is counted, then by HSE06's own states, at +1, 0 and −1, the metastable (+1/0) lies 0.11 eV below the conduction-band bottom."]}, "run_times": {"this_property": ["Our DFT code, r²SCAN single point (10 atoms, 49 k-points): 10 s on 4 vCPUs (AMD EPYC).", "Our DFT code, HSE06 single point with band energies (10 atoms, 49 k-points, bands at 1 k-point): 46 s on 16 vCPUs (AMD EPYC).", "Our DFT code, r²SCAN single point with band energies (10 atoms, 100 k-points, bands at 4 k-points): 12 s on 4 vCPUs (AMD EPYC).", "Our DFT code, r²SCAN DFPT Γ-point phonons, permittivity and Born charges with their ground state (10 atoms, 100 k-points, 675-point k-mesh for the density and further k-points of its own for the field's response): 54 s on 16 vCPUs (AMD EPYC).", "pydefect, finite-size charge corrections, 16 runs: 2 to 4 s each on 4 vCPUs, summing to 38 s.", "Its runs, timed or not, include those on the perfect crystal, and the semilocal search for the defect's structures."]}}